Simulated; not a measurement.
{"film": "amorphous In–Ga–Zn oxide (In:Ga:Zn = 4:2:3)", "defect": "one added H", "method": "Plane-wave PAW DFT in VASP 6.6.1, with the potentials In_d, Ga_d_GW, Zn, O and H, at 450 eV, in a periodic amorphous cell of about 72 metal atoms, made self-consistent at the one k-point (¼, ¼, ¼). Each run begins with a rough one in PBEsol, which in a charged cell gives a BRMIX warning, as it starts from neutral atoms. Every run is a single point at a structure that r²SCAN relaxed in our DFT code, in a cell that a learned potential had quenched. A defect's structure is a minimum from a search about one site. It needn't be the lowest there, nor its charge the stable one. The cell has one defect for about 100 O, and a uniform background cancels any charge. Its O are matched to the perfect film's by the least movement, which also names any vacant site, and a distance from the defect is from the nearest of that site and its H. r²SCAN and LAK are meta-GGAs, and HSE06 is a screened hybrid. A shift is a core electron's binding energy, as XPS sees it, less its element's mean in the perfect cell. An initial-state shift has no hole, and is that of the depth of r²SCAN's 1s level, for the metals too. A shift with the hole comes from the cost in total energy of taking an electron from one atom's O 1s, In 3d, Ga 2p or Zn 2p shell and out of the cell, while the valence electrons relax, without spin, and the atoms and the other core electrons are held. That cost less the 1s level's depth is set against its mean over eight O, or two atoms of that metal, drawn at random from the perfect cell, and the difference is added to the initial-state shift. A defect's cell is aligned with the perfect one on the levels of the half of the atoms that lie furthest from the defect. The atoms described are any hydroxyl's O, the nearest metal to any H on metal and, where electrons are trapped, the nearby metal or pair of metals whose spheres gain most s electrons in r²SCAN. Beside an H, those must also match the metals that hold the electrons in our DFT code. If that leaves no O or no metal, the most changed one is added, which is that within 4 Å whose 1s level the defect moves most, up or down. In, Ga and Zn count as bonded to O within 2.65, 2.35 and 2.5 Å, and to H within 2.45, 2.2 and 2.25, and H to O within 1.3.", "film's_making": "The film is modelled by 6 cubic, periodic and stoichiometric cells of 168 atoms, with no surface and no hydrogen of their own. A learned potential cooled each from a melt, at 10 K/ps from 1,900 to 700 K, at no pressure. 2 more of this film's cells were dropped for beginning to crystallise. r²SCAN relaxed the cells to zero pressure, though a cube keeps a shear stress of about 1 GPa, and aged them: it put a vacancy (neutral, and +2) or a proton at each O, or a hydride beside each metal atom, relaxed, undid that and relaxed again, and kept any form that was over 0.04 eV lower with no O–O or metal–metal bond. A wider search can still find lower ones. A sputtered or ALD film isn't made so, and its structure may differ.", "known_errors": "An initial-state shift can have the wrong sign beside a defect: in our first 450 or so defects, r²SCAN's hole added 0.4 to 1.0 eV at a hydroxyl, and took 0.3 to 1.0 eV from a metal with trapped electrons, 0.2 ± 0.1 from a hydride's metal and 0.1 ± 0.2 from an O beside a vacancy. Beside a charged defect that was alone, with no free carriers, the shifts would be roughly 0.2 eV higher for each positive charge and lower for each negative one, which can be 100% of them, and that isn't added. The few drawn atoms leave the zero of the shifts with a hole unsure by about 0.04 eV, or 8% of a shift of 0.5 eV. In five defects' cells, a cutoff of 600 eV or four k-points moved r²SCAN's shifts by at most 0.01 eV, or 2% of their mean size. Between gases, such shifts were within about 5% of those of PySCF with all electrons, though each metal had only two or three gases. No larger cell was tried, and no second code has repeated a film.", "lab_check": "Against hydroxyls' measured O 1s shifts in eight crystalline hydroxides and oxyhydroxides, r²SCAN's were 14% (0.16 eV) off on average, mostly too small, which passes our bar of 25%. LAK's and HSE06's were 12% off. In amorphous InGaZnO₄, ZnGa₂O₄ and ZnAl₂O₄, seven separations of O 1s from a metal's line, less the same in that metal's own oxide, were 92% (0.23 eV) off in r²SCAN, which misses that bar, though the sources themselves scatter by 0.1 to 0.3 eV. The shifts of metal–metal bonds in GaSe and InSe had the right sign and were 33% too small, but are too few for a test. No shift at a vacancy or a hydride was checked.", "series": "XPS shifts: added H atoms in amorphous In–Ga–Zn oxide (In:Ga:Zn = 4:2:3)", "cell": {"name": "cell 4, site 127", "atoms_with_no_defect": "In32 Ga16 Zn24 O96", "side_Å": 12.96, "film's_density_g/cm³": 6.04}, "charge": "+1", "hydrogen_is": "a hydroxyl", "atoms_within_4_Å_of_the_defect_or_described_below,_by_their_numbers_in_this_cell,_xyz_in_Å": "H 168: 0.00 0.00 0.00; O 104: -0.61 0.76 0.12; O 162: 0.77 -1.65 -0.96; O 127: 0.95 -0.60 1.94; Zn 66: -1.03 0.06 2.01; Zn 52: 0.77 2.24 0.25; Zn 59: 1.72 -0.06 -1.73; O 155: 2.30 1.00 -0.14; In 2: -1.75 0.37 -1.79; O 133: 0.13 0.91 -2.56; O 145: -2.20 -1.54 -1.14; Ga 39: -0.77 -2.69 -1.11; In 15: 1.51 -2.47 0.89; O 100: -2.99 -0.19 1.47; In 4: 2.94 0.11 1.91; O 76: -0.44 -3.67 0.48; O 98: -0.09 3.62 -0.88; O 141: -1.23 -1.66 3.12; O 81: 0.56 3.06 2.12; Zn 63: -3.46 1.54 0.74; O 118: -3.43 1.38 -1.23; Zn 71: -0.06 2.80 -2.72", "atoms": [{"line": "O 1s of atom 104", "is": "a hydroxyl's O", "neighbours_(and_how_many_O_each_metal_has)": "Zn at 2.03 Å (4 O), Zn at 2.05 Å (5 O), In at 2.26 Å (5 O); H at 0.979 Å", "from_the_defect_Å": 0.98, "in_the_perfect_film": "Zn at 1.93 Å (4 O), Zn at 1.96 Å (5 O), In at 2.12 Å (5 O), Zn at 2.32 Å (5 O)", "moved_from_there_Å": 0.56, "initial-state_shift_in_r²SCAN_eV": 0.97, "of_which_the_change_from_the_perfect_film_eV": 1.5, "shift_with_the_hole_eV": {"r²SCAN": 1.59, "LAK": 1.75, "HSE06": 1.61}}, {"line": "Zn 2p of atom 52", "is": "the most changed metal within 4 Å", "neighbours": "O at 1.98, 2.01, 2.03 and 2.05 Å; nearest metal Zn at 3.14 Å", "from_the_defect_Å": 2.38, "in_the_perfect_film": "O at 1.93, 2.03, 2.04 and 2.11 Å; nearest metal Zn at 3.10 Å", "moved_from_there_Å": 0.19, "initial-state_shift_in_r²SCAN_eV": 0.67, "of_which_the_change_from_the_perfect_film_eV": 0.38, "shift_with_the_hole_eV": {"r²SCAN": 0.71, "LAK": 0.77, "HSE06": 0.75}}], "other_atoms_within_4_Å": {"columns": "the atom (and its neighbours), its distance from the defect in Å, its initial-state shift in r²SCAN, and the change in that from the perfect film, in eV", "rows": ["O 162 (InGaZn) 2.06 0.26 0.15", "O 127 (In3Zn) 2.24 -0.20 0.02", "Zn 66 (5 O) 2.26 -0.21 0.32", "Zn 59 (4 O) 2.44 0.44 0.16", "O 155 (In2Zn2) 2.52 0.44 0.09", "In 2 (5 O) 2.53 0.26 0.30", "O 133 (In2Zn2) 2.72 0.55 0.05", "O 145 (In2Ga) 2.92 0.40 0.11", "Ga 39 (4 O) 3.01 0.36 0.10", "In 15 (6 O) 3.03 0.07 0.04", "O 100 (In2Zn2) 3.34 -0.20 0.30", "In 4 (6 O) 3.51 -0.31 0.00", "O 76 (In2Ga2) 3.72 0.90 0.08", "O 98 (InZn3) 3.72 0.47 0.15", "O 141 (In2GaZn) 3.75 -0.34 0.08", "O 81 (InGaZn2) 3.77 1.02 0.14", "Zn 63 (4 O, was 5 O) 3.86 -0.04 0.25", "O 118 (In2Zn2) 3.90 0.43 0.18", "Zn 71 (4 O) 3.91 0.33 0.02"]}, "initial-state_shifts_in_r²SCAN_of_the_cell's_95_O_other_than_a_hydroxyl's": {"mean_change_from_the_perfect_film_of_the_11_within_4_Å_eV": 0.12, "greatest_eV": {"here": 1.02, "at_the_same_sites_in_the_perfect_film": 0.89}, "number_over_+0.8_eV": {"here": 2, "at_the_same_sites_in_the_perfect_film": 2}}, "rough_addition_to_the_shifts_beside_the_defect_if_it_were_alone,_with_no_background_or_free_carriers,_as_a_point_charge_in_the_film's_calculated_static_permittivity_eV": 0.2, "mean_seconds_for_one_hole_on_16_vCPUs,_with_the_last_two_starting_from_r²SCAN's_orbitals": {"the start in PBEsol": 278, "r²SCAN": 446, "LAK": 569, "HSE06": 2766}, "run_times": ["r²SCAN ground state, with core levels and field gradients, in VASP, 2 runs (168 to 169 atoms): 431 to 611 s each on 16 vCPUs (AMD EPYC, Intel Xeon).", "single points with a core hole in r²SCAN, then LAK, then HSE06, in VASP, 2 runs (169 atoms): 2,937 to 5,183 s each on 16 vCPUs (Intel Xeon).", "LAK ground state, with core levels and field gradients, in VASP (169 atoms): 534 s on 16 vCPUs (Intel Xeon).", "HSE06 ground state, with core levels and field gradients, in VASP (169 atoms): 2,938 s on 16 vCPUs (Intel Xeon)."]}